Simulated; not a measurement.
{"formula": "Y2CoGa8", "space_group": "P4/mmm", "property": "orbital make-up of the electronic states", "method": {"name": "r²SCAN, with Löwdin's projections of the states", "program": "our DFT code", "known_error": "In our tests on 61 crystals, our DFT code and VASP agreed within 0.05 eV on a centre and 1 point on a share nine times in ten, but another choice of orbitals often changes a share by 10 to 60% of itself, and typically moves a centre by 0.1 eV, or by 0.3 for an early metal's d and 0.7 for a metal's p."}, "notes": ["Our DFT code projects the states on free atoms' orbitals, made orthogonal by Löwdin's method, and our own script averages over energy, so counts and shares are approximate.", "A shell's centre is the mean energy of the middle 80% of its filled states, over all its element's atoms, and its marks are the means around their 10% and 90% points. Its count includes its share of the bonds, so a formally empty shell has one too.", "Energies are from the Fermi level, and states are counted down to −12 eV, or −17 for Y 4d, Ga 4s and Ga 4p. A shell may have gaps between its marks, so its centre is a mean and needn't be a level. Weight in a distant band can pull a mark far out, and the centre too.", "Densities of states are of both spins, and are converged to about 5%, except beside narrow peaks and in dips. Those at the Fermi level are averaged over about 0.1 eV, so beside a steep edge they take in its tail.", "The rest of the states lies in shells that aren't named, such as most elements' outer s, or in no orbital, as between the atoms. Most metals' empty p shells aren't projected on, so their neighbours' counts and shares take in part of that weight.", "The d shell of Y is wide enough to take in part of the neighbours' states, so its weight in the filled states and at the Fermi level can be too high.", "The remaining notes are on the crystal's structure and ground state.", "r²SCAN puts the magnetic metals Cr, Fe and Co too low in energy beside many of their compounds, so one that has been made can seem unstable, most of all where that element is among its competing phases."], "values": {"filled_shells": {"Y 4d": {"electrons_per_atom": 2.5, "centre_eV": -2.87, "lower_mark_eV": -7.0, "upper_mark_eV": -0.7}, "Co 3d": {"electrons_per_atom": 8.0, "centre_eV": -1.81, "lower_mark_eV": -3.3, "upper_mark_eV": -0.8}, "Ga 4s": {"electrons_per_atom": 1.1, "centre_eV": -6.43, "lower_mark_eV": -9.6, "upper_mark_eV": -2.7}, "Ga 4p": {"electrons_per_atom": 2.0, "centre_eV": -3.54, "lower_mark_eV": -8.2, "upper_mark_eV": -0.9}}, "states_at_the_fermi_level_per_eV_per_atom": 0.33, "mean_states_per_eV_per_atom_in_ranges_from_the_fermi_level": {"−1.5 to 0 eV": 0.5, "−0.3 to 0 eV": 0.3, "0 to 0.3 eV": 0.36, "0 to 1.5 eV": 0.38}, "shares_at_the_fermi_level_percent": {"Ga 4p": 44, "Y 4d": 20, "Co 3d": 18, "Ga 4s": 15, "the rest": 3}, "states_at_the_fermi_level_per_eV_per_atom_of_its_element": {"Y 4d": 0.36, "Co 3d": 0.65, "Ga 4s": 0.066, "Ga 4p": 0.2}}, "structure": {"cell": {"a": 4.206, "c": 11.024}, "sites": [["Y", "2g", 0, 0, 0.3055], ["Co", "1a", 0, 0, 0], ["Ga", "2e", 0, 0.5, 0.5], ["Ga", "2h", 0.5, 0.5, 0.3017], ["Ga", "4i", 0, 0.5, 0.1151]], "relaxed_in": "r²SCAN", "starting_structure": "a calculated one from the Materials Project"}, "ground_state": {"method": "r²SCAN", "program": "our DFT code", "energy_above_hull_meV_per_atom": 21, "magnetic_order": "none"}, "notes_on_the_results": {"notes": ["Within 1.5 eV of the Fermi level the density of states, per eV and atom and averaged over about 0.1 eV, is highest (0.92) at the lower end of that range. Within 1.5 eV of the Fermi level it is lowest (0.29) at −0.35 eV."]}, "run_times": {"this_property": ["Our DFT code, r²SCAN single point with density of states (11 atoms, 324 k-points, 1,536-point k-mesh for the density of states): 13 s on 16 vCPUs (AMD EPYC)."]}}